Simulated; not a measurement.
{"series": "Ions by the loss of Br from GaFₙBr, in the gas", "what_changes": "the number of F ligands, n", "about": "These values are gathered from the members' own records, and the series may have further members that aren't given here. A pair of members is compared in the methods that have both. The methods disagree on it if two put it in opposite orders, each by more than any stated margin, and it's otherwise too close to tell if one is within that margin. Signs are counted likewise. A percentage is null where the mean size is within the margin. Agreement between methods doesn't show that they're right.", "quantities": [{"quantity": "the threshold at 0 K of dissociative attachment, with the electron on what is lost, in eV", "methods_and_checks": ["A threshold is the least energy that an electron has to bring for the parts at rest, with no barrier or resonance calculated, and a negative one means that the step gives out energy. Single points in PySCF, in a triple-zeta basis with diffuse functions (quadruple zeta for CCSD(T)), on ωB97X-D3(BJ) structures, with a shared spin–orbit shift and, unless the value is vertical, zero-point energy. A member may never have been made. Each ion has the lowest form that any start reached. Other isomers weren't searched for, and may lie lower. Thresholds of attachment aren't checked against measurements."], "members": [{"member": "e⁻ + GaBr → Ga + Br⁻", "ωB97M-V": 0.85, "PBE0-D3(BJ)": 0.91, "r²SCAN-D4": 0.92, "B2GP-PLYP-D3(BJ)": 0.95, "CCSD(T)": 0.85}, {"member": "e⁻ + GaFBr → GaF + Br⁻", "ωB97M-V": -2.03, "PBE0-D3(BJ)": -1.81, "r²SCAN-D4": -1.74, "B2GP-PLYP-D3(BJ)": -1.88, "CCSD(T)": -2.0}, {"member": "e⁻ + GaF2Br → GaF2 + Br⁻", "ωB97M-V": 0.23, "PBE0-D3(BJ)": 0.26, "r²SCAN-D4": 0.22, "B2GP-PLYP-D3(BJ)": 0.32, "CCSD(T)": 0.34}], "agreement": {"margin": 0.05, "all methods": {"on_each_member's_sign": {"agree": 3, "disagree": 0}, "on_each_pair's_order": {"agree": 3, "disagree": 0}}, "PBE0-D3(BJ) against ωB97M-V": {"on_each_member's_sign": {"agree": 3, "disagree": 0}, "on_each_pair's_order": {"agree": 3, "disagree": 0}, "mean_difference": 0.103, "mean_absolute_difference_as_percent_of_the_mean_size": 10.0, "mean_absolute_difference_in_changes_between_members_as_percent_of_their_mean_size": 6.6}, "r²SCAN-D4 against ωB97M-V": {"on_each_member's_sign": {"agree": 3, "disagree": 0}, "on_each_pair's_order": {"agree": 3, "disagree": 0}, "mean_difference": 0.117, "mean_absolute_difference_as_percent_of_the_mean_size": 11.9, "mean_absolute_difference_in_changes_between_members_as_percent_of_their_mean_size": 10.4}, "B2GP-PLYP-D3(BJ) against ωB97M-V": {"on_each_member's_sign": {"agree": 3, "disagree": 0}, "on_each_pair's_order": {"agree": 3, "disagree": 0}, "mean_difference": 0.113, "mean_absolute_difference_as_percent_of_the_mean_size": 10.9, "mean_absolute_difference_in_changes_between_members_as_percent_of_their_mean_size": 2.1}, "CCSD(T) against ωB97M-V": {"on_each_member's_sign": {"agree": 3, "disagree": 0}, "on_each_pair's_order": {"agree": 3, "disagree": 0}, "mean_difference": 0.0467, "mean_absolute_difference_as_percent_of_the_mean_size": 4.5, "mean_absolute_difference_in_changes_between_members_as_percent_of_their_mean_size": 3.8}}}, {"quantity": "the threshold at 0 K of dissociative ionisation, in eV", "methods_and_checks": ["A threshold is the least energy that an electron has to bring for the parts at rest, with no barrier or resonance calculated, and a negative one means that the step gives out energy. Single points in PySCF, in a triple-zeta basis with diffuse functions (quadruple zeta for CCSD(T)), on ωB97X-D3(BJ) structures, with a shared spin–orbit shift and, unless the value is vertical, zero-point energy. A member may never have been made. Each ion has the lowest form that any start reached. Other isomers weren't searched for, and may lie lower. The check that follows covers only the members that are marked as within it. On 16 measured thresholds of dissociative ionisation (of halomethanes, three hydrides and three carbonyls), ωB97M-V is off by a mean of 0.25 eV (2.1%), which passes the limit of 3% that was set beforehand, as do its trends."], "members": [{"member": "e⁻ + GaBr → Ga⁺ + Br + 2 e⁻", "ωB97M-V": 9.99, "PBE0-D3(BJ)": 10.21, "r²SCAN-D4": 10.41, "B2GP-PLYP-D3(BJ)": 10.13, "CCSD(T)": 10.09}, {"member": "e⁻ + GaFBr → GaF⁺ + Br + 2 e⁻", "ωB97M-V": 11.82, "PBE0-D3(BJ)": 11.94, "r²SCAN-D4": 12.07, "B2GP-PLYP-D3(BJ)": 11.87, "CCSD(T)": 11.88}, {"member": "e⁻ + GaF2Br → GaF2⁺ + Br + 2 e⁻", "ωB97M-V": 12.72, "PBE0-D3(BJ)": 12.82, "r²SCAN-D4": 12.93, "B2GP-PLYP-D3(BJ)": 12.79, "CCSD(T)": 12.83}], "agreement": {"margin": 0.05, "all methods": {"on_each_member's_sign": {"agree": 3, "disagree": 0}, "on_each_pair's_order": {"agree": 3, "disagree": 0}}, "PBE0-D3(BJ) against ωB97M-V": {"on_each_member's_sign": {"agree": 3, "disagree": 0}, "on_each_pair's_order": {"agree": 3, "disagree": 0}, "mean_difference": 0.147, "mean_absolute_difference_as_percent_of_the_mean_size": 1.3, "mean_absolute_difference_in_changes_between_members_as_percent_of_their_mean_size": 4.4}, "r²SCAN-D4 against ωB97M-V": {"on_each_member's_sign": {"agree": 3, "disagree": 0}, "on_each_pair's_order": {"agree": 3, "disagree": 0}, "mean_difference": 0.293, "mean_absolute_difference_as_percent_of_the_mean_size": 2.5, "mean_absolute_difference_in_changes_between_members_as_percent_of_their_mean_size": 7.7}, "B2GP-PLYP-D3(BJ) against ωB97M-V": {"on_each_member's_sign": {"agree": 3, "disagree": 0}, "on_each_pair's_order": {"agree": 3, "disagree": 0}, "mean_difference": 0.0867, "mean_absolute_difference_as_percent_of_the_mean_size": 0.8, "mean_absolute_difference_in_changes_between_members_as_percent_of_their_mean_size": 3.3}, "CCSD(T) against ωB97M-V": {"on_each_member's_sign": {"agree": 3, "disagree": 0}, "on_each_pair's_order": {"agree": 3, "disagree": 0}, "mean_difference": 0.09, "mean_absolute_difference_as_percent_of_the_mean_size": 0.8, "mean_absolute_difference_in_changes_between_members_as_percent_of_their_mean_size": 1.8}}}, {"quantity": "the threshold at 0 K of dissociative attachment, with the electron on what remains, in eV", "methods_and_checks": ["A threshold is the least energy that an electron has to bring for the parts at rest, with no barrier or resonance calculated, and a negative one means that the step gives out energy. Single points in PySCF, in a triple-zeta basis with diffuse functions (quadruple zeta for CCSD(T)), on ωB97X-D3(BJ) structures, with a shared spin–orbit shift and, unless the value is vertical, zero-point energy. A member may never have been made. Each ion has the lowest form that any start reached. Other isomers weren't searched for, and may lie lower. Thresholds of attachment aren't checked against measurements."], "members": [{"member": "e⁻ + GaBr → Ga⁻ + Br", "note": "One determinant may give only part of the spin–orbit lowering of the free Ga⁻, so thresholds that produce it may be too high.", "ωB97M-V": 3.9, "PBE0-D3(BJ)": 3.84, "r²SCAN-D4": 3.83, "B2GP-PLYP-D3(BJ)": 4.01, "CCSD(T)": 3.86}, {"member": "e⁻ + GaF2Br → GaF2⁻ + Br", "ωB97M-V": 0.53, "PBE0-D3(BJ)": 0.73, "r²SCAN-D4": 0.78, "B2GP-PLYP-D3(BJ)": 0.72, "CCSD(T)": 0.7}], "agreement": {"margin": 0.05, "all methods": {"on_each_member's_sign": {"agree": 2, "disagree": 0}, "on_each_pair's_order": {"agree": 1, "disagree": 0}}, "PBE0-D3(BJ) against ωB97M-V": {"on_each_member's_sign": {"agree": 2, "disagree": 0}, "on_each_pair's_order": {"agree": 1, "disagree": 0}, "mean_difference": 0.07, "mean_absolute_difference_as_percent_of_the_mean_size": 5.9, "mean_absolute_difference_in_changes_between_members_as_percent_of_their_mean_size": 7.7}, "r²SCAN-D4 against ωB97M-V": {"on_each_member's_sign": {"agree": 2, "disagree": 0}, "on_each_pair's_order": {"agree": 1, "disagree": 0}, "mean_difference": 0.09, "mean_absolute_difference_as_percent_of_the_mean_size": 7.2, "mean_absolute_difference_in_changes_between_members_as_percent_of_their_mean_size": 9.5}, "B2GP-PLYP-D3(BJ) against ωB97M-V": {"on_each_member's_sign": {"agree": 2, "disagree": 0}, "on_each_pair's_order": {"agree": 1, "disagree": 0}, "mean_difference": 0.15, "mean_absolute_difference_as_percent_of_the_mean_size": 6.8, "mean_absolute_difference_in_changes_between_members_as_percent_of_their_mean_size": 2.4}, "CCSD(T) against ωB97M-V": {"on_each_member's_sign": {"agree": 2, "disagree": 0}, "on_each_pair's_order": {"agree": 1, "disagree": 0}, "mean_difference": 0.065, "mean_absolute_difference_as_percent_of_the_mean_size": 4.7, "mean_absolute_difference_in_changes_between_members_as_percent_of_their_mean_size": 6.2}}}]}